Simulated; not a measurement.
{"material": "AlN with Gd on 16.7% of the cation sites, as a (0001) film at 0% biaxial strain", "series": ["AlN with 8 X on cation sites, in a cell of 48 formula units, as a film at 0% strain: the element X changes", "AlN with n Gd on cation sites, in a cell of 48 formula units, as a film at 0% strain: the number n changes", "AlN with 8 Gd on cation sites, in a cell of 48 formula units, as a film: the strain changes"], "method": "Plane-wave PAW DFT in our DFT code, with static nuclei, in a neutral periodic cell of 48 formula units, Al40Gd8N48. Structures were searched with the learned potential PET-MAD, which also proposed the steps, and relaxed on r²SCAN+rVV10's forces at the k-point (¼, ¼, ¼). Values in r²SCAN, PBEsol and LDA are each relaxed again in that functional, on its own lattice, and HSE06's are single points on the r²SCAN+rVV10 structures. Energies, gaps and charges are taken on four k-points that include Γ, after a search for lower electronic states, which also tries spin in the main method, and in the others if the gap is narrow. A gap is between the last filled and the first empty level there, a defect's included. The smooth cutoff is centred at 570 eV, or 510 eV in HSE06. The film is a bulk cell with no surfaces, whose plane is held at this strain from the same composition's stress-free wurtzite phase (positive is tensile). Its height is free. The cations are in one fixed quasi-random arrangement. The 4f shell of Gd is held in the core. Coordinations are Hoppe's effective ones, with their weighted bond lengths. The dopants' and vacancies' sites aren't searched again in the reversed state, so it can differ in energy. Uniform reversal is a climbing elastic band on which the columns of atoms along c are held in step. The atoms are otherwise free. A barrier is its top over the starting state. That top wasn't tested for a second unstable direction, so a lower way may lie beside it. The polarisation is half the charge that a reversal moves along c, by Berry phases. Those phases, and the images' and the reversed state's energies, are at (¼, ¼, ¼). The steepest slope is the field along c at which the band's own path would run downhill throughout. Nothing is relaxed in a field, so it only estimates the intrinsic coercive field. Real films switch by nuclei and moving walls, at lower fields. The free path holds no atoms, and its barrier depends on the cell's size. It was searched with PET-MAD, on which its way between the saddles rests. The other methods have only the saddle that is highest in the main one.", "known_errors": ["The checks against measurements give mean differences, for r²SCAN+rVV10 unless another method is named. Our marks were set beforehand. A value's is in brackets, and changes between compositions or stresses have to be within 50% of their size, with 80% going the right way.", "The polarisation, against the remanent one of AlScN, AlBN, AlYN, AlGdN, GaScN and ZnMgO films: 7% off on 15 values (mark 10%); the changes are 37% off; 6 of 6 go the right way. This met our marks.", "The steepest slope of a uniform reversal's energy against its polarisation, in stress-free cells, against alloy films' coercive fields: 4.0 times as large on 9 values (mark 50%). This missed our marks. In clamped AlScN it's 6 times. Films switch by nuclei and moving walls.", "That slope's relative changes, against those of coercive fields: the changes are 39% off; 12 of 14 go the right way. This met our marks.", "Barriers have no measured values. Other dopants weren't checked, nor the effects of vacancies.", "VASP's r²SCAN+rVV10 differs by 1% on 6 barriers (of 228 meV per formula unit on average).", "In undoped crystals, on 24 barriers (of 409 meV per formula unit on average), the differences from the RPA are 3% for r²SCAN+rVV10, 4% for r²SCAN, 8% for PBEsol, 4% for LDA and 2% for HSE06.", "The free path is searched twice, the second time harder, and the lower sound one is kept. ", "Our DFT code warns that the Berry phases' mesh is coarse, but 2×2×4 k-points changed 7 polarisations by 0.2% at most.", "Another quasi-random arrangement of the dopants changed 12 uniform barriers by 4% on average, and 19 meV per formula unit at most."], "starting_state": {"r²SCAN+rVV10": {"a_A": 3.227, "c_A": 5.106, "c_over_a": 1.582, "mean_u": 0.3852, "least_and_most_buckling_of_a_column_A": [0.18, 0.72], "volume_per_cation_site_A3": 23.03, "by_element": {"Al": {"coordination": 4.0, "bond_A": 1.909, "bader_charge_e": 2.49}, "Gd": {"coordination": 4.0, "bond_A": 2.238, "bader_charge_e": 1.87}, "N": {"coordination": 3.6, "bond_A": 1.924, "bader_charge_e": -2.39}}, "mean_stress_in_the_plane_GPa": 0.0}, "gap_eV": {"r²SCAN+rVV10": 3.71, "HSE06": 4.45}}, "uniform_reversal": {"by the layered hexagonal structure": {"motion": "Each buckled layer flattens, and buckles the other way.", "barrier_meV_per_formula_unit": {"r²SCAN+rVV10": 429.8, "r²SCAN": 430.0, "PBEsol": 387.1, "LDA": 399.2, "HSE06": 424.9}, "polarisation_uC_per_cm2": {"r²SCAN+rVV10": 121.3, "r²SCAN": 121.1, "PBEsol": 120.2, "LDA": 122.0}, "steepest_slope_as_a_field_there_and_back_MV_per_cm": {"r²SCAN+rVV10": [36.2, 35.4], "r²SCAN": [36.4, 35.7], "PBEsol": [32.5, 31.8], "LDA": [33.7, 33.0]}, "reversed_state's_energy_meV_per_formula_unit": {"r²SCAN+rVV10": 7.3, "r²SCAN": 7.0, "PBEsol": 6.3, "LDA": 6.8}, "r²SCAN+rVV10": {"anions'_mean_travel_against_the_cations_A": 1.172, "effective_charge_of_an_anion_over_that_travel_e": -2.98, "images": {"charge_switched_uC_per_cm2": [0.0, 5.3, 17.0, 37.0, 62.2, 90.9, 121.5, 152.5, 181.5, 206.8, 226.3, 237.6, 242.7], "energy_meV_per_formula_unit": [0.0, 13.7, 64.1, 162.1, 286.8, 390.2, 429.8, 389.6, 285.3, 162.5, 68.8, 20.7, 7.3], "largest_force_left_eV_per_A": 0.03}}, "top": {"r²SCAN+rVV10": {"a_A": 3.227, "c_A": 4.763, "c_over_a": 1.476, "mean_u": 0.5001, "least_and_most_buckling_of_a_column_A": [-0.02, 0.01], "volume_per_cation_site_A3": 21.48, "by_element": {"Al": {"coordination": 3.4, "bond_A": 1.836, "bader_charge_e": 2.5}, "Gd": {"coordination": 4.3, "bond_A": 2.201, "bader_charge_e": 1.85}, "N": {"coordination": 3.0, "bond_A": 1.847, "bader_charge_e": -2.4}}, "mean_stress_in_the_plane_GPa": -23.5}, "gap_eV": {"r²SCAN+rVV10": 2.47, "HSE06": 3.15}}}}, "lowest_free_path_found": {"search": "PET-MAD relaxed 10 paths, towards 1 reversed state. The one that was kept, by its r²SCAN+rVV10 top, began as the route by the layered hexagonal structure, taken by single columns. It has 22 high summits in PET-MAD, of which r²SCAN+rVV10 refined 3.", "barrier_meV_per_formula_unit": {"r²SCAN+rVV10": 64.3, "r²SCAN": 60.3, "PBEsol": 63.1, "LDA": 66.3, "HSE06": 60.1}, "r²SCAN+rVV10": {"barrier_eV_per_cell": 3.09, "barrier_over_the_lowest_uniform_one": 0.15, "columns_at_the_top": {"under a fifth of the way": 4, "on their way": 1, "over four fifths of the way": 19}}, "top": {"r²SCAN+rVV10": {"a_A": 3.227, "c_A": 5.196, "c_over_a": 1.61, "mean_u": 0.573, "least_and_most_buckling_of_a_column_A": [-0.77, 0.71], "volume_per_cation_site_A3": 23.44, "by_element": {"Al": {"coordination": 3.9, "bond_A": 1.901, "bader_charge_e": 2.49}, "Gd": {"coordination": 4.1, "bond_A": 2.242, "bader_charge_e": 1.88}, "N": {"coordination": 3.6, "bond_A": 1.917, "bader_charge_e": -2.39}}, "mean_stress_in_the_plane_GPa": -0.5}, "gap_eV": {"r²SCAN+rVV10": 3.34, "HSE06": 4.03}}}, "changes": {"from": "AlN with Gd on 16.7% of the cation sites, stress-free", "the barrier to uniform reversal by the layered hexagonal structure, in meV per formula unit": {"r²SCAN+rVV10": 163.7, "r²SCAN": 156.0, "PBEsol": 169.3, "LDA": 179.9, "HSE06": 164.1, "methods_agree_on_the_sign": "yes"}, "the barrier on the lowest free path found, in meV per formula unit": {"r²SCAN+rVV10": 0.3, "r²SCAN": -0.7, "PBEsol": 1.0, "LDA": 1.7, "HSE06": 0.5, "methods_agree_on_the_sign": "too close to tell"}, "the polarisation that reverses by the layered hexagonal structure, in μC/cm²": {"r²SCAN+rVV10": 0.1, "r²SCAN": 0.1, "PBEsol": 0.1, "LDA": 0.1, "methods_agree_on_the_sign": "too close to tell"}}, "r²SCAN+rVV10_structure_at_the_top_by_the_layered_hexagonal_structure": {"cell_A": [[9.682, 0.0, 0.0], [0.0, 11.18, 0.0], [0.0, 0.0, 9.526]], "fractional_positions": {"Al": "0.9962 0.0046 0.9614; 0.1584 0.2426 0.9658; 0.9973 0.1623 0.2210; 0.1699 0.4081 0.1863; 0.9930 0.9999 0.4836; 0.1517 0.2483 0.4741; 0.9920 0.1670 0.7238; 0.1599 0.4018 0.7465; 0.0054 0.5012 0.9445; 0.1558 0.7598 0.9672; 0.0063 0.6781 0.2046; 0.1616 0.9320 0.1904; 0.9968 0.5047 0.5064; 0.1526 0.7535 0.4699; 0.9929 0.6703 0.7407; 0.1570 0.9266 0.7481; 0.3315 0.0043 0.9684; 0.5034 0.2493 0.9865; 0.3267 0.1755 0.1999; 0.5111 0.3988 0.2129; 0.5057 0.2446 0.4529; 0.3280 0.1629 0.7403; 0.3371 0.4895 0.9676; 0.4942 0.7488 0.9576; 0.4945 0.9315 0.2249; 0.5015 0.7537 0.4865; 0.5019 0.9237 0.7182; 0.8336 0.2565 0.9675; 0.6725 0.1594 0.2430; 0.6721 0.9959 0.4759; 0.8353 0.2510 0.4814; 0.6710 0.1587 0.7006; 0.8400 0.4180 0.7238; 0.6736 0.5010 0.9684; 0.8353 0.7467 0.9634; 0.8435 0.9197 0.2426; 0.6762 0.5029 0.4746; 0.8385 0.7484 0.4874; 0.6746 0.6735 0.7243; 0.8376 0.9150 0.7066", "Gd": "0.3224 0.0092 0.4717; 0.5175 0.3997 0.7209; 0.3159 0.6588 0.2160; 0.3233 0.4781 0.4596; 0.3215 0.6688 0.7200; 0.6722 0.9992 0.9725; 0.8616 0.4213 0.2290; 0.6641 0.6767 0.2223", "N": "0.9992 0.0055 0.2206; 0.1539 0.2465 0.1958; 0.9971 0.1612 0.4853; 0.1260 0.4007 0.4727; 0.9935 0.0049 0.7245; 0.1608 0.2391 0.7440; 0.9882 0.1672 0.9599; 0.1655 0.4107 0.9611; 0.0533 0.5270 0.2191; 0.1473 0.7753 0.1797; 0.0014 0.6637 0.4883; 0.1388 0.9081 0.4716; 0.0059 0.5004 0.7322; 0.1379 0.7688 0.7576; 0.9935 0.6622 0.9571; 0.1642 0.9329 0.9678; 0.3288 0.0114 0.2123; 0.5050 0.2349 0.2206; 0.3266 0.2060 0.4616; 0.5345 0.4031 0.4622; 0.3261 0.9991 0.7282; 0.4996 0.2107 0.7169; 0.3345 0.1706 0.9779; 0.5054 0.4127 0.9695; 0.3418 0.4590 0.2062; 0.4827 0.7773 0.2241; 0.3248 0.6848 0.4727; 0.5152 0.9138 0.4860; 0.3179 0.4768 0.7220; 0.5185 0.7604 0.7201; 0.3303 0.6583 0.9676; 0.4768 0.9083 0.9574; 0.6702 0.9953 0.2326; 0.8353 0.2325 0.2429; 0.6698 0.1607 0.4702; 0.8358 0.4212 0.4866; 0.6754 0.9973 0.7157; 0.8281 0.2535 0.7055; 0.6711 0.1895 0.9733; 0.8449 0.4179 0.9662; 0.6594 0.4875 0.1971; 0.8576 0.7609 0.2440; 0.6659 0.6653 0.4801; 0.8339 0.9154 0.4778; 0.6960 0.5160 0.7455; 0.8350 0.7532 0.7066; 0.6660 0.6732 0.9662; 0.8599 0.9010 0.9715"}}, "run_times": ["one route's r²SCAN+rVV10 relaxations and elastic bands in our DFT code, with starts and steps from PET-MAD (96 atoms): 1,023 s on 8 vCPUs (Intel Xeon).", "a search for paths with PET-MAD, and its r²SCAN+rVV10 saddles in our DFT code, 2 runs (96 atoms): 2,696 to 4,615 s each on 16 vCPUs (Intel Xeon).", "r²SCAN+rVV10 single points in our DFT code, with a search for lower electronic states and Bader charges (96 atoms): 895 s on 8 vCPUs (Intel Xeon).", "the phases, bands and saddle relaxed again in r²SCAN, in our DFT code, with steps from PET-MAD (96 atoms): 378 s on 8 vCPUs (AMD EPYC).", "r²SCAN single points in our DFT code, with a search for lower electronic states (96 atoms): 241 s on 8 vCPUs (Intel Xeon).", "the phases, bands and saddle relaxed again in PBEsol, in our DFT code, with steps from PET-MAD (96 atoms): 449 s on 8 vCPUs (Intel Xeon).", "PBEsol single points in our DFT code, with a search for lower electronic states (96 atoms): 271 s on 8 vCPUs (Intel Xeon).", "the phases, bands and saddle relaxed again in LDA, in our DFT code, with steps from PET-MAD (96 atoms): 492 s on 8 vCPUs (Intel Xeon).", "LDA single points in our DFT code, with a search for lower electronic states (96 atoms): 235 s on 8 vCPUs (Intel Xeon).", "HSE06 single points in our DFT code, with a search for lower electronic states (96 atoms): 837 s on 16 vCPUs (Intel Xeon).", "r²SCAN+rVV10 single points in our DFT code, with a search for lower electronic states and Berry phases (96 atoms): 456 s on 8 vCPUs (Intel Xeon).", "r²SCAN single points in our DFT code, with a search for lower electronic states and Berry phases (96 atoms): 357 s on 8 vCPUs (Intel Xeon).", "PBEsol single points in our DFT code, with a search for lower electronic states and Berry phases (96 atoms): 302 s on 8 vCPUs (Intel Xeon).", "LDA single points in our DFT code, with a search for lower electronic states and Berry phases (96 atoms): 215 s on 8 vCPUs (AMD EPYC)."]}